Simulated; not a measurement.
{"formula": "Sr2PdTiO6", "space_group": "Fm-3m", "property": "relaxed structure and formation energy", "method": {"name": "r²SCAN", "program": "dft", "known_error": "On oxides and halides in our tests, it missed measured formation enthalpies by 0.07 eV per atom and volumes by 1% on average. Its competing phases and elements may have used any of our builds. Put on one zero, their energies agreed within 0.13 meV per atom in nine of ten, but about one magnetic run in fifty ended in another state."}, "notes": ["A learned potential took the relaxation's first steps, and DFT finished it. No distortion of lower symmetry was looked for, except any that an order of spins or orbitals brings, so the crystal may be unstable against one.", "The hull is built from a list of measured and predicted phases of these elements, in the same method. Most of those were relaxed by a learned potential and then loosely by DFT, which in a few left the potential's cell as it was.", "In our tests the cohesive energies of 22 transition metals missed by 0.4 eV per atom on average, and a compound carries its elements' errors in proportion.", "In our tests on compounds of Rh, Ir, Pd, Pt or Au with oxygen or a halogen, the gap in r²SCAN was typically 30 to 50% narrower than HSE06's, which may itself be too wide."], "structure": {"cell": {"a": 7.827}, "sites": [["Sr", "8c", 0.25, 0.25, 0.25], ["Pd", "4a", 0, 0, 0], ["Ti", "4b", 0.5, 0.5, 0.5], ["O", "24e", 0.2525, 0, 0]], "relaxed_in": "r²SCAN", "before_relaxation": {"source": "a calculated one from the Alexandria database", "space_group": "Fm-3m", "cell": {"a": 7.923}, "sites": [["Sr", "8c", 0.25, 0.25, 0.25], ["Pd", "4a", 0, 0, 0], ["Ti", "4b", 0.5, 0.5, 0.5], ["O", "24e", 0.2532, 0, 0]]}}, "values": {"formation_energy_eV_per_atom": -2.532, "energy_above_hull_meV_per_atom": 9, "cohesive_energy_eV_per_atom": 5.47, "band_gap_eV": 1.1, "gap_is_direct": true, "least_direct_gap_eV": 1.1, "density_g_per_cm3": 5.89, "volume_Å3_per_atom": 11.99, "magnetic_order": "none", "dimensions_of_bonding": 3, "is_polar": false, "nearest_neighbours_Å": {"Ti–O": 1.94, "Pd–O": 1.98, "Sr–O": 2.77}, "neighbours": {"Sr": "12 O at 2.77 Å [SrO₁₂ cuboctahedron]", "Pd": "6 O at 1.98 Å [PdO₆ octahedron]", "Ti": "6 O at 1.94 Å [TiO₆ octahedron]", "O": "1 Ti at 1.94 Å, 1 Pd at 1.98 Å (Ti–O–Pd 180°) and 4 Sr at 2.77 Å"}, "shortest_distances_of_other_pairs_Å": {"Sr–Pd": 3.39, "Sr–Ti": 3.39, "Sr–Sr": 3.91, "Pd–Ti": 3.91}, "lowest_mixture_of_other_formulas": [{"formula": "Sr4PdTi3O12", "space_group": "P-1", "share_of_atoms": 0.667, "formation_energy_eV_per_atom": -2.998, "structure_is_by_analogy": true}, {"formula": "Sr2Pd3O8", "space_group": "C2/m", "share_of_atoms": 0.2, "formation_energy_eV_per_atom": -1.389, "structure_is_from": "Alexandria"}, {"formula": "Sr7Pd4O15", "space_group": "Pc", "share_of_atoms": 0.133, "formation_energy_eV_per_atom": -1.985, "structure_is_by_analogy": true}], "energy_above_that_mixture_meV_per_atom": 9}, "notes_on_the_results": {"notes": ["Through its 12 O, Sr shares faces with 6 Sr, 4 Pd and 4 Ti, and corners with 12 Sr. Through its 6 O, Pd shares faces with 8 Sr, and corners with 6 Ti. Through its 6 O, Ti shares faces with 8 Sr, and corners with 6 Pd.", "The formation energy is relative to fcc Sr (ferromagnetic in r²SCAN, unlike the real metal; the moments lower that metal by about 8 meV per Sr atom), fcc Pd (ferromagnetic in r²SCAN, unlike the real metal; the moments lower that metal by about 10 meV per Pd atom), ω-Ti (lower in r²SCAN than its usual form) and O₂ molecules.", "Another structure of this formula, one built by analogy with a form of Sr₂CePdO₆, in space group P2_1/c, lies 5 meV per atom below the crystal. That structure has a formation energy of −2.537 eV per atom and 12.0 Å³ per atom, and is listed with 20 atoms in its primitive cell. On its own mesh of k-points, that structure's gap is 1.1 eV in r²SCAN.", "No moments survive from a start with parallel spins.", "The band gap is direct, at X. The conduction bands are as low at Γ, to within 0.01 eV."]}, "run_times": {"relaxation_and_ground_state": ["The learned potential PET-MAD, first guess at the structure, which DFT may not use (10 atoms): 15 s on 4 vCPUs (AMD EPYC).", "r²SCAN single point, 2 runs (10 atoms): 7 s (4×4×4 k-mesh, spin-polarised) and 7 s (7×7×7 k-mesh) on 4 vCPUs (AMD EPYC).", "r²SCAN relaxation (10 atoms, 4×4×4 k-mesh, 5 steps): 7 s on 4 vCPUs (AMD EPYC).", "r²SCAN single point with band energies, 2 runs (10 atoms, 4×4×4 k-mesh): 6 s (bands at 33 k-points) and 6 s (bands at 6 k-points) on 4 vCPUs (AMD EPYC).", "Together these used 3.2 vCPU-minutes."]}}